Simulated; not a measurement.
{"defect": "interstitial H", "place": "5.6 Å into the 4H-SiC from interface 2, 4H-SiC(1-100) under SiO₂", "stack": "SiO₂ on 4H-SiC(1-100)", "series": ["interstitial H in a stack of SiO₂ on 4H-SiC(1-100), by its depth at interface 2, 4H-SiC(1-100) under SiO₂"], "model": "The clean cell has 265 atoms and is 12.3 × 10.1 Å in the plane. It repeats 13 Å of 4H-SiC and 12 Å of amorphous SiO₂, with no vacuum. In the plane the 4H-SiC has r²SCAN's lattice constant (a = 3.078 Å). The film is one small, fully bonded network of about 2.2 g/cm³, which stands in for the glass. Interface 1 has seven Si–O, four C–Si and three C–O bonds to the film. Interface 2 has seven Si–O, five C–Si and two C–O bonds to the film. The cell is one of 48 networks that were annealed by switching bonds under a model of springs, with four H atoms on chosen sorts of site. The learned potential PET-MAD relaxed the lowest, and r²SCAN chose among eight for a low energy, a clean gap, a small field in the channel and a usual density. The cell was aged until 47 anneals and pushes with PET-MAD proposed nothing that r²SCAN put 0.01 eV lower. r²SCAN then relaxed its atoms and its period. A real interface has many local structures, and this is only one.", "method": "Plane-wave PAW DFT in our DFT code, with waves that fade out about a cutoff of 510 eV and end at 561, the one k-point (¼, ¼, ¼) and 0.01 eV of Gaussian smearing. The meta-GGA r²SCAN and the screened hybrid HSE06 each relaxed all the atoms, at a fixed lattice. The learned potential PET-MAD, which knows no charge, relaxed 58 starts near this site and proposed 32 forms. Rough neutral single points, and then the relaxed states' orbitals, suggested which charges could be stable with the Fermi level between about -0.2 and 3.4 eV on HSE06's scale below. No charge past ±4 was tried, nor past ±2 in a cell that differs from the clean one only by an O atom or an added H. r²SCAN relaxed the likeliest forms, and some that were built by rule, with the charge +1, 0 or −1. In each charge that it held, it also relaxed any new form among the lowest two that another learned potential found from those forms and 32 or more distortions. That search had two rounds, whose starts and forms are counted together, repeats included. The second had more and other distortions, and handed up to twice as many forms to r²SCAN. HSE06 relaxed the lowest of them and further starts, with the charge +1, 0 or −1. Each charge's lowest state was then solved again, in every functional, with a free spin and a search for lower electronic states. A charge counts only if it stays at the defect. Its periodic images are removed by this study's own solution of Komsa and Pasquarello's model, with a Gaussian charge and a fitted dipole between layers of calculated permittivity, lined up at the far atoms. As a check, HSE06 relaxed each state again in a cell of twice the area, without that search. A layer's band edges are calculated apart, in the same functional on a k-mesh, and lined up by the potential at its inner atoms. They are the bulk material's, and lack a thin layer's confinement, though a monolayer's are those of the lone sheet. A crystal's have r²SCAN's shift from spin–orbit coupling, which nothing else has, and a glass's lie in the tails of its bands. No energy has vibrations or temperature.", "known_errors": "Against 10 measured levels of dangling bonds at Si and SiC under SiO₂, HSE06 was 0.58 eV off on average (28% of the gap). That failed our check, as it did no better between like cases than predicting no change. On Si its +1/0 levels were on average 0.31 eV too low (28%), and its 0/−1 levels 0.13 eV too high (12%). On SiC those of a C adatom over a second-layer C, which may not be the measured centre, were 2.01 eV too high (62%). On the hollow site, which was tried afterwards, its +1/0 level was 0.43 eV too low (13%), and its 0/−1 level 0.92 eV too high (28%). Against 46 measured levels of main-group defects in bulk crystals, placed in the middle of such stacks' channels, HSE06 gave a value for 43, and was 0.13 eV off on average (7% of the gap). That missed our marks, but beat predicting no change between like cases. Against 24 measured levels of transition metals placed likewise, HSE06 was 0.18 eV off on average (13% of the gap). That passed our check. Against 9 measured levels in insulators, which are less surely assigned, HSE06 gave a value for 7, and was 0.54 eV off on average (8% of the insulator's calculated gap), mostly too low. That missed our marks, but beat predicting no change between like cases. Against 36 measured valence offsets at insulators, HSE06 was 0.73 eV off on average (36% of their size), mostly too low. That missed our marks, but beat predicting no change between like cases. HSE06's isotropic hyperfine couplings were a median of 22% from 9 measured ones. That missed our marks, but beat predicting no change between like cases. A 4×4 k-mesh moved r²SCAN's formation energies of seven defects by up to 0.03 eV (about 1%) in a stack on Si that is 12 Å wide, and a Si vacancy's by 0.18 eV (about 5%) in one of 11 Å. The search for forms had one round unless the method says two, and it can miss a lower one, above all in a glass. After one round, a harder search put some charge over 0.1 eV lower in r²SCAN in 18 of 70 random defects, by 0.55 eV on average (19% of those formation energies) and up to 1.3. After two, a third round did so in 8 of 50 others, by 0.47 eV on average (23% of those formation energies) and up to 1.0. A state with fewer than two unpaired electrons had our DFT code's light search for lower electronic states, and its standard one lowered none of 180 such states. In 139 defects, VASP's r²SCAN levels on the same structures differed by 0.02 eV on average (0.8% of the first layer's HSE06 gap).", "conventions": "Edges, levels and orbitals count from each functional's own valence edge of 4H-SiC, where that layer comes nearest to the defect. A formation energy has the Fermi level there, and exchanges atoms with H₂ molecules. Atoms keep their numbers in the clean stack. The near atoms' places count from the defect's centre, with z across the layers. Each is at its periodic image nearest that, so a bond may cross the cell's edge. An IAO charge is an atom's charge in our DFT code's intrinsic atomic orbitals. A distortion includes any shift of whole layers against each other, which so small a cell can exaggerate.", "band_edges_eV": {"HSE06": {"4H-SiC": {"valence": 0.0, "conduction": 3.13}, "amorphous SiO₂": {"valence": -2.49, "conduction": 4.98}}, "HISS": {"4H-SiC": {"valence": 0.0, "conduction": 3.67}, "amorphous SiO₂": {"valence": -2.8, "conduction": 5.74}}, "TASK": {"4H-SiC": {"valence": 0.0, "conduction": 2.96}, "amorphous SiO₂": {"valence": -2.29, "conduction": 6.21}}, "r²SCAN": {"4H-SiC": {"valence": 0.0, "conduction": 2.6}, "amorphous SiO₂": {"valence": -2.07, "conduction": 4.3}}, "G₀W₀ from HSE06, in the bulk crystal, on HSE06's scale, with no like correction to the defect's levels": {"known_error": "G₀W₀'s edges aren't shown to be better than the hybrids'. It has no vertex terms or vibrations, its gap of Si is 1.41 eV, or 26% over the 1.12 measured at room temperature, and a start from r²SCAN made seven crystals' gaps 6 to 15% narrower.", "4H-SiC": {"valence": -0.68, "conduction": 3.01}}}, "lowest held charges as the Fermi level rises through the gap of 4H-SiC": {"HSE06": ["+1", "−1"], "HISS": ["+1", "−1"], "TASK": ["+1", "−1"], "r²SCAN": ["+1", "−1"]}, "charge_transition_levels": [{"charges": "+1/0", "eV": {"HSE06": 2.38, "HISS": 2.8, "TASK": 2.2, "r²SCAN": 1.92}, "against 4H-SiC": {"in the gap": ["HSE06", "HISS", "TASK", "r²SCAN"]}, "in_HSE06": {"both_charges_can_be_the_lowest": false, "mass_weighted_distortion_angstrom_root_u": 1.7, "note": "The two charges differ in their bonds, so the distortion and any relaxation energy include that rebonding, which may have a barrier.", "from the edges of 4H-SiC, eV": {"over_valence": 2.38, "under_conduction": 0.76}, "from the edges of amorphous SiO₂, eV": {"over_valence": 4.87, "under_conduction": 2.61}, "at the fixed atoms of charge 0": {"vertical_level_eV": -0.19, "relaxation_energy_eV": 2.57}, "eV in a cell of twice the area": 2.37}}, {"charges": "+1/−1", "eV": {"HSE06": 1.77, "HISS": 2.12, "TASK": 1.44, "r²SCAN": 1.35}, "against 4H-SiC": {"in the gap": ["HSE06", "HISS", "TASK", "r²SCAN"]}, "in_HSE06": {"both_charges_can_be_the_lowest": true, "mass_weighted_distortion_angstrom_root_u": 4.6, "note": "The two charges differ in their bonds, so the distortion and any relaxation energy include that rebonding, which may have a barrier.", "from the edges of 4H-SiC, eV": {"over_valence": 1.77, "under_conduction": 1.37}, "from the edges of amorphous SiO₂, eV": {"over_valence": 4.26, "under_conduction": 3.22}, "eV in a cell of twice the area": 1.76}}, {"charges": "0/−1", "eV": {"HSE06": 1.16, "HISS": 1.45, "TASK": 0.68, "r²SCAN": 0.77}, "against 4H-SiC": {"in the gap": ["HSE06", "HISS", "TASK", "r²SCAN"]}, "in_HSE06": {"both_charges_can_be_the_lowest": false, "mass_weighted_distortion_angstrom_root_u": 3.5, "note": "The two charges differ in their bonds, so the distortion and any relaxation energy include that rebonding, which may have a barrier.", "from the edges of 4H-SiC, eV": {"over_valence": 1.16, "under_conduction": 1.98}, "from the edges of amorphous SiO₂, eV": {"over_valence": 3.64, "under_conduction": 3.83}, "at the fixed atoms of charge 0": {"vertical_level_eV": 2.01, "relaxation_energy_eV": 0.85}, "at the fixed atoms of charge −1": {"vertical_level_eV": 0.53, "relaxation_energy_eV": 0.63}, "eV in a cell of twice the area": 1.15}}], "U = E(q+1) + E(q−1) − 2E(q), in eV, by q": {"0": {"HSE06": -1.22, "HISS": -1.35, "TASK": -1.52, "r²SCAN": -1.15}}, "charge_states": [{"charge": "+1", "formation_energy_eV": {"HSE06": 0.63, "HISS": 0.37, "r²SCAN": 1.07}, "in_HSE06": {"net_spin_moment_mu_B": 0, "atoms": [{"atom": "H266", "bonds_angstrom": {"C94": 1.11}, "iao_charge": 0.27}], "new_bonds_angstrom": {"C94–H266": 1.11}, "largest_move_of_a_host_atom_angstrom": {"within 5 Å": 0.14, "beyond": 0.02}, "included_correction_for_periodic_images_eV": 0.08, "near_atoms_angstrom": {"H266": [0.05, 0.92, 0.6], "Si63": [1.54, -0.82, -0.87], "Si60": [-1.55, -0.82, -0.9], "C94": [-0.02, 1.04, 1.7], "Si92": [0.0, -0.89, 1.79], "C64": [1.54, 1.09, -0.87], "C62": [-1.56, 1.09, -0.9], "C52": [0.0, -1.44, -1.75], "C87": [-1.54, -1.45, 0.88], "C88": [1.54, -1.45, 0.91], "Si46": [-0.02, 1.73, -1.78], "Si81": [-1.66, 1.75, 0.84], "Si82": [1.67, 1.76, 0.88], "Si29": [0.0, -0.81, -3.51], "Si91": [-3.09, -0.82, 1.75], "Si95": [3.09, -0.82, 1.8], "C93": [-3.11, 1.07, 1.73]}}, "change of HSE06's formation energy in a cell of twice the area, eV": 0.01, "higher_forms_without_the_electronic_search": {"r²SCAN": [{"eV_higher": 0.03, "net_spin_moment_mu_B": 0, "new_bonds_angstrom": {"Si85–H266": 1.76, "C87–H266": 1.11}}, {"eV_higher": 0.06, "net_spin_moment_mu_B": 0, "new_bonds_angstrom": {"C71–H266": 1.11, "Si85–H266": 1.82}}]}}, {"charge": "0", "formation_energy_eV": {"HSE06": 3.01, "HISS": 3.17, "r²SCAN": 2.99}, "in_HSE06": {"net_spin_moment_mu_B": 1, "atoms": [{"atom": "H266", "bonds_angstrom": {}, "iao_charge": 0.01}], "largest_move_of_a_host_atom_angstrom": {"within 5 Å": 0.03, "beyond": 0.01}, "hirshfeld_spins": {"H266": 0.27, "Si63": 0.06, "Si92": 0.06, "Si60": 0.06}, "hyperfine_couplings_MHz": [{"atom": "H266", "isotope": "H-1", "isotropic": 1061.5, "principal_values": [1060.7, 1061.3, 1062.5]}, {"atom": "C94", "isotope": "C-13", "isotropic": 22.0, "principal_values": [17.1, 17.2, 31.8]}, {"atom": "Si60", "isotope": "Si-29", "isotropic": -29.8, "principal_values": [-30.4, -30.2, -28.8]}, {"atom": "Si92", "isotope": "Si-29", "isotropic": -28.8, "principal_values": [-29.6, -29.2, -27.6]}], "localised_orbitals": [{"eV": -0.09, "spin": "up", "filling": 1.0, "share_on_the_near_atoms": 0.65, "largest_shares": {"H266": 0.27, "C94": 0.06, "C64": 0.05, "C62": 0.05}}, {"eV": 1.93, "spin": "down", "filling": 0.0, "share_on_the_near_atoms": 0.72, "largest_shares": {"H266": 0.36}}], "included_correction_for_periodic_images_eV": 0.0, "near_atoms_angstrom": {"H266": [0.0, 0.0, 0.0], "Si63": [1.52, -0.82, -0.86], "Si92": [0.0, -0.81, 1.75], "Si60": [-1.53, -0.81, -0.89], "C94": [-0.01, 1.1, 1.75], "C64": [1.54, 1.1, -0.89], "C62": [-1.56, 1.1, -0.91], "C52": [0.0, -1.47, -1.77], "C87": [-1.55, -1.46, 0.89], "C88": [1.56, -1.46, 0.91], "Si81": [-1.55, 1.72, 0.86], "Si46": [-0.02, 1.72, -1.78], "Si82": [1.55, 1.72, 0.89], "Si29": [0.0, -0.81, -3.51], "Si91": [-3.09, -0.81, 1.75], "Si95": [3.09, -0.81, 1.79], "C93": [-3.08, 1.08, 1.72]}}, "change of HSE06's formation energy in a cell of twice the area, eV": 0.0, "higher_forms_without_the_electronic_search": {"HSE06": [{"eV_higher": 0.07, "net_spin_moment_mu_B": 1}], "r²SCAN": [{"eV_higher": 0.03, "net_spin_moment_mu_B": 1}, {"eV_higher": 0.07, "net_spin_moment_mu_B": 1}, {"eV_higher": 0.22, "net_spin_moment_mu_B": 1, "new_bonds_angstrom": {"Si82–H266": 1.73, "C94–H266": 1.08}, "broken_bonds_angstrom": {"Si82–C94": 2.81}}]}}, {"charge": "−1", "formation_energy_eV": {"HSE06": 4.16, "HISS": 4.62, "r²SCAN": 3.76}, "in_HSE06": {"net_spin_moment_mu_B": 0, "atoms": [{"atom": "H266", "bonds_angstrom": {"Si49": 1.772, "Si50": 1.786, "Si85": 1.825, "Si60": 1.838}, "bond_angles_degrees": [108.1, 108.8, 109.5, 109.9, 110.2, 110.3], "iao_charge": -0.31}], "new_bonds_angstrom": {"Si49–H266": 1.77, "Si50–H266": 1.79, "Si60–H266": 1.84, "Si85–H266": 1.82}, "largest_move_of_a_host_atom_angstrom": {"within 5 Å": 0.09, "beyond": 0.03}, "localised_orbitals": [{"eV": 0.73, "spin": "both", "filling": 1.0, "share_on_the_near_atoms": 0.69, "largest_shares": {"H266": 0.27, "C68": 0.06, "C71": 0.05, "C51": 0.05}}], "included_correction_for_periodic_images_eV": 0.09, "near_atoms_angstrom": {"Si92": [0.0, -0.8, 1.77], "Si63": [1.54, -0.8, -0.87], "Si60": [-1.54, -0.87, -0.9], "C94": [0.0, 1.09, 1.75], "C64": [1.54, 1.09, -0.88], "C62": [-1.56, 1.07, -0.91], "C52": [0.04, -1.41, -1.77], "C87": [-1.54, -1.42, 0.91], "C88": [1.54, -1.44, 0.9], "Si81": [-1.55, 1.7, 0.84], "Si46": [-0.02, 1.7, -1.77], "Si82": [1.54, 1.71, 0.89], "H266": [-1.54, -2.71, -0.93], "Si29": [0.01, -0.8, -3.51], "Si91": [-3.08, -0.81, 1.75], "Si95": [3.08, -0.81, 1.79], "C93": [-3.09, 1.08, 1.72], "Si85": [-1.54, -3.31, 0.8], "Si50": [-0.07, -3.31, -1.75], "Si49": [-2.99, -3.29, -1.77]}}, "change of HSE06's formation energy in a cell of twice the area, eV": 0.0, "higher_forms_without_the_electronic_search": {"HSE06": [{"eV_higher": 0.11, "net_spin_moment_mu_B": 0, "new_bonds_angstrom": {"Si60–H266": 1.78, "Si63–H266": 1.76, "Si92–H266": 1.75}}], "r²SCAN": [{"eV_higher": 0.09, "net_spin_moment_mu_B": 0, "new_bonds_angstrom": {"Si85–H266": 1.81, "Si86–H266": 1.79, "Si92–H266": 1.79, "Si117–H266": 1.83}}]}}], "agreement_of_the_functionals": {"formation_energies_of_one_sign": "3 of 3"}, "run_times": ["r²SCAN relaxation in our DFT code, 16 runs (265 to 266 atoms): 40 to 363 s each on 16 vCPUs (AMD EPYC, AMD EPYC 9755, Intel Xeon, Intel Xeon 6975P-C).", "search of the defect's forms with the learned potential PET-MAD, 2 runs (266 atoms): 450 to 604 s each on 16 vCPUs (AMD EPYC).", "r²SCAN single point with a search for lower states in our DFT code, 4 runs (265 to 266 atoms): 87 to 216 s each on 16 vCPUs (AMD EPYC, Intel Xeon).", "r²SCAN rough single points on the proposed forms in our DFT code, 8 runs (266 atoms): 60 to 244 s each on 16 vCPUs (AMD EPYC, Intel Xeon).", "relaxations with a learned potential, and not DFT, 6 runs (266 atoms): 8 to 17 s each on one shared H100.", "HSE06 relaxation in our DFT code, 6 runs (265 to 266 atoms): 182 to 715 s each on 16 vCPUs (AMD EPYC, Intel Xeon, Intel Xeon 6975P-C).", "HSE06 single point with a search for lower states in our DFT code (265 atoms): 29 s on one H200.", "HSE06 single point with a search for lower states in our DFT code, 6 runs (266 atoms): 418 to 894 s each on 32 vCPUs (AMD EPYC, Intel Xeon).", "HISS single point with a search for lower states in our DFT code, 3 runs (266 atoms): 469 to 536 s each on 32 vCPUs (AMD EPYC, Intel Xeon).", "HISS single point with a search for lower states in our DFT code (265 atoms): 60 s on one H100.", "TASK single point with a search for lower states in our DFT code, 4 runs (265 to 266 atoms): 78 to 825 s each on 16 vCPUs (AMD EPYC, Intel Xeon).", "HSE06 relaxation in our DFT code, 2 runs (530 to 531 atoms): 26 to 41 s each on one H100.", "HSE06 relaxation in our DFT code, 2 runs (531 atoms): 515 to 563 s each on 32 vCPUs (AMD EPYC, Intel Xeon)."]}